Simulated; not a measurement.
{"material": "amorphous Al₃₉B₃₂Si₂₉ oxynitride with 49% N", "nominal_atomic_percent": {"Al": 16.8, "B": 13.79, "N": 27.89, "O": 29.03, "Si": 12.49}, "how_its_cells_were_made": "The learned potential PET-MAD-S 1.6 cooled 6 melts of about 101 atoms (starting temperature 3800 to 4300 K) at 100 to 120 K/ps, with its pressure corrected to DFT's, to 45% of their starting temperature, and then to 300 K in a few ps. VASP, in r²SCAN+rVV10 without spin, then relaxed each glass's atoms and volume at 0 K. Springs kept the hot anions from pairing. So fast a quench leaves more disorder than a real glass has, and the composition may really crystallise or unmix.", "caution": "Some of these results are doubtful; see the notes after them.", "cell": "Number 5 of 6. One cell's values scatter about the glass's.", "atoms_in_the_cell": {"Al": 17, "B": 15, "N": 28, "O": 30, "Si": 12}, "structure": {"method": "A learned potential's quench, last relaxed in r²SCAN+rVV10 by our DFT code.", "cubic_cell_side_angstrom": 10.237, "positions_angstrom": {"Al": [[8.27, 5.9, 9.34], [5.71, 7.06, 8.24], [8.68, 3.88, 3.68], [4.31, 2.31, 0.65], [9.96, 6.05, 2.0], [5.41, 7.27, 5.16], [6.49, 8.91, 3.2], [6.75, 0.55, 8.08], [3.8, 1.25, 3.48], [2.73, 7.59, 6.33], [9.29, 3.21, 0.71], [6.65, 8.67, 0.0], [3.46, 7.67, 9.26], [1.69, 5.43, 8.68], [6.89, 1.63, 2.47], [0.82, 2.74, 2.72], [1.34, 9.92, 5.2]], "B": [[8.03, 3.34, 8.49], [1.9, 3.26, 4.91], [3.57, 3.2, 6.63], [8.06, 3.94, 5.91], [0.25, 6.84, 7.55], [7.44, 1.36, 10.05], [1.75, 3.31, 10.19], [4.11, 8.61, 2.89], [9.83, 2.22, 5.55], [7.58, 6.86, 1.74], [9.32, 0.72, 6.75], [5.58, 4.41, 9.99], [2.17, 7.12, 1.97], [0.25, 7.91, 4.13], [2.07, 9.82, 8.1]], "N": [[7.5, 3.91, 7.22], [1.58, 3.62, 8.82], [7.1, 8.14, 1.65], [7.5, 0.21, 3.43], [4.65, 3.83, 6.88], [5.05, 2.23, 2.34], [5.19, 4.85, 1.16], [0.05, 9.18, 3.42], [8.18, 5.03, 5.06], [2.78, 5.84, 2.4], [0.95, 7.2, 1.17], [2.76, 8.34, 2.43], [2.59, 9.64, 6.67], [9.84, 0.61, 5.33], [2.96, 6.01, 9.83], [9.75, 6.78, 3.75], [0.87, 2.42, 0.68], [9.86, 4.17, 2.25], [2.31, 2.69, 6.32], [6.01, 5.32, 8.96], [8.35, 10.1, 7.37], [1.63, 0.88, 8.6], [7.47, 7.64, 8.69], [6.73, 0.19, 9.91], [8.63, 4.08, 9.5], [0.96, 9.96, 0.99], [9.93, 2.05, 7.06], [1.98, 8.69, 9.03]], "O": [[10.13, 6.12, 8.67], [0.46, 3.05, 4.75], [5.04, 7.68, 3.33], [2.92, 3.64, 0.7], [7.63, 2.01, 8.78], [7.17, 7.73, 4.65], [5.37, 3.08, 9.74], [4.98, 8.87, 5.67], [7.44, 5.98, 2.82], [4.77, 4.65, 3.82], [3.22, 1.01, 0.53], [1.53, 6.45, 7.15], [2.44, 2.67, 3.56], [3.66, 6.64, 5.08], [2.21, 4.65, 4.83], [9.76, 1.54, 2.89], [8.49, 2.74, 5.19], [6.0, 6.2, 6.55], [4.68, 9.87, 2.87], [7.1, 3.4, 2.96], [1.3, 8.08, 5.06], [7.92, 1.97, 0.96], [5.15, 0.48, 7.51], [2.2, 0.26, 3.67], [8.54, 6.32, 0.83], [5.09, 8.03, 9.73], [9.74, 7.83, 7.03], [9.6, 8.78, 9.5], [4.29, 1.13, 5.13], [3.99, 7.37, 7.61]], "Si": [[1.49, 9.52, 2.52], [3.33, 5.44, 4.01], [4.3, 10.21, 6.24], [1.66, 0.95, 0.1], [8.15, 6.48, 4.24], [5.54, 3.91, 2.59], [8.73, 8.63, 8.11], [1.26, 2.33, 7.69], [5.98, 4.7, 7.33], [9.17, 0.25, 3.69], [3.5, 5.23, 0.95], [0.76, 8.54, 0.04]]}}, "density": {"method": "The volume that VASP's r²SCAN+rVV10 gave after the learned potential's quench.", "known_error": "It was 4% from the measured density (root mean square) in 45 oxide glasses and dense films.", "g_per_cm3": 2.83}, "thermal_conductivity": {"method": "Calculated by the harmonic theory of Allen and Feldman, in r²SCAN+rVV10 without spin, by our plane-wave PAW DFT code. That relaxed the cell's atoms again at its volume, to 0.003 eV/Å, and found its force constants by perturbation theory, at 500 eV and Γ. They were interpolated to 4×4×4 wavevectors, with the long-ranged forces of the Born charges. A mode's diffusivity sums its couplings to the others by the heat flux, and we gave that sum's delta function a Gaussian's standard deviation of 1.8 meV, which is four spacings of the lower half of the modes. The modes have Bose–Einstein statistics, and the structure is frozen at every temperature. Anharmonicity, the long free paths of sound waves, any electrons' heat and a film's interfaces are left out.", "known_error": "It usually reads low, and it failed its check on films. For about 55 bulk oxide glasses at room temperature, it gave a median 0.8 of the measured value, and 0.65 to 1.1 for eight in ten. About a quarter of those were measured as diffusivities, which we multiplied by our own heat capacities. For 19 oxide and nitride films the median was 0.8 too, but that range was 0.5 to 1.6, and it predicted the changes between one laboratory's films no better than assuming none. In–Zn and In–Ga–Zn oxides read 0.45 to 0.75, and no oxide of Hf or Zr could be checked. Other temperatures are nearly unchecked, and the cold values can be much lower still, as Si₃N₄'s was at 100 K.", "cautions": ["Some of these results are doubtful; see the notes after them."], "at_300_k_w_per_m_k": 1.21, "along_x_y_and_z_at_300_k_w_per_m_k": [1.18, 1.22, 1.23], "by_temperature_w_per_m_k": {"100 K": 0.473, "150 K": 0.741, "200 K": 0.945, "250 K": 1.1, "300 K": 1.21, "400 K": 1.36, "500 K": 1.45, "600 K": 1.51}, "notes_on_the_results": {"cautions": ["In this cell, halving or doubling the Gaussian changes the value at 100 K by 11%."]}}, "dielectric_response": {"method": "Perturbation theory in r²SCAN+rVV10 by our DFT code, on a shifted 2×2×2 mesh, with the ions' part from the harmonic modes at Γ. One soft mode can dominate that part in a cell.", "known_error": "These weren't themselves checked against measurements. In 356 oxide cells both constants were a median 2% above those of a method in VASP, whose static constant erred by about 25% against measured oxides. That one was 1.6 to 1.8 times too high for five of nine films with much La or Zr, and only 0.4 to 0.6 of the four highest measured constants, those of Nb₂O₅, SrTa₂O₆, LaLuO₃ and a bismuth borate.", "electronic_dielectric_constant": 3.31, "static_dielectric_constant": 8.65, "mean_born_charges_e": {"Al": 2.84, "B": 2.08, "N": -2.21, "O": -1.88, "Si": 3.24}}, "notes_on_the_results": {"caution": ["In this cell, as last relaxed in r²SCAN+rVV10 by our DFT code, boron has only two neighbours within 2 Å at 1 of 15 sites. The learned potential's fast quench often leaves such atoms, which a real glass needn't have. In r²SCAN+rVV10, cells with them typically have a harmonic mode at 1,800 to 2,100 cm⁻¹, which cells without them lack."]}, "run_times": ["r²SCAN+rVV10 relaxation, perturbation theory with a field and Allen–Feldman sums in our DFT code (102 atoms): 336 s on 16 vCPUs (AMD EPYC)."]}